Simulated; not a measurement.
{"formula": "Cs2YbCdBi2", "space_group": "P-4m2", "property": "effective masses", "method": {"name": "r²SCAN+rVV10 without spin–orbit coupling or phonons, as the bare bands' conductivity masses, averaged over each edge's carriers at 300 K", "program": "The DFT code and BoltzTraP2 26.3.1", "known_error": "Our tests don't cover masses that fail their checks, or that are from a gap under 0.1 eV."}, "notes": ["Values are capped at 50 mₑ. A heavier mass is only rough, and the interpolation's noise can make it far too light.", "The remaining notes are on the crystal's structure and ground state.", "r²SCAN binds trivalent Yb too weakly, by about 0.6 eV for each Yb atom beyond its usual error, and divalent YbCl₂ by 0.4, in our tests against measurement.", "r²SCAN puts ytterbium's filled 4f states too high, so the real gap may be much wider than r²SCAN's."], "caution": "Some of these results are doubtful; see the notes after them.", "values": {"electron_mass_mₑ": null, "hole_mass_mₑ": null}, "structure": {"cell": {"a": 5.133, "c": 9.095}, "sites": [["Cs", "2g", 0, 0.5, 0.357], ["Yb", "1a", 0, 0, 0], ["Cd", "1b", 0.5, 0.5, 0], ["Bi", "2g", 0, 0.5, 0.8059]], "relaxed_in": "r²SCAN+rVV10", "starting_structure": "a calculated one from the Open Quantum Materials Database"}, "ground_state": {"method": "r²SCAN+rVV10", "program": "dft", "energy_above_hull_meV_per_atom": 0, "magnetic_order": "none"}, "notes_on_the_results": {"notes": ["Carrier masses, by BoltzTraP2 on the DFT code's bands in r²SCAN+rVV10 without spin–orbit coupling, whose gap is 0.08 eV. They are averaged over the carriers in all of a band edge's valleys at 300 K, with one relaxation time. Below, k is in the reciprocal axes of the conventional cell. The figures in these notes are only a guide, and aren't given as values.", "Electrons, whose edge lies at Γ: 0.43 mₑ in the ab plane and 1.15 along c, with a harmonic mean of 0.54. Their density-of-states mass, with all bands and valleys, is 0.67 mₑ. At the edge's own wavevector, the next band lies 0.54 eV higher. Among the states within 0.1 eV of the edge, that vertical distance is no smaller.", "Holes, whose edge lies at a point near k = (0.15, 0.15, 0.07): 110 mₑ in the ab plane and 840 along c, with a harmonic mean of 150. Their density-of-states mass, with all bands and valleys, is 57 mₑ. At the edge's own wavevector, the next band lies 0.04 eV lower. Among the states within 0.1 eV of the edge, that vertical distance falls to zero.", "With a gap under 0.1 eV the masses are unsure, since a slight error in the levels could close it, or change a light mass greatly.", "r²SCAN+rVV10 puts ytterbium's filled 4f states too high, so the holes here may be theirs where a real crystal's aren't.", "The remaining notes are on the crystal's structure and ground state.", "Spin–orbit coupling takes the ground state's density of states at the Fermi level from 0.00 to 0.45 per eV per atom."]}, "run_times": {"this_property": ["r²SCAN+rVV10 single point with band energies, 2 runs (6 atoms, 192 k-points): 8 s (bands at 1 k-point) and 13 s (bands at 32 k-points) on 4 vCPUs (AMD EPYC).", "r²SCAN+rVV10 single point with band energies, 5 runs (6 atoms, 192 k-points): from 9 s (bands at 106 k-points) to 18 s (bands at 94 k-points) on 16 vCPUs, summing to 57 s.", "BoltzTraP2, band interpolation and Boltzmann transport (6 atoms, 8 bands, 301 irreducible k-points): 9 s on 4 vCPUs (AMD EPYC).", "Together these used 17 vCPU-minutes."]}}